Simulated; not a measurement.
{"formula": "CsNb(PO4)2", "space_group": "C2/m", "property": "surface energy and band edges", "of": {"face": "(1 0 1)", "termination": "O, with O at 0.19 Å and 2 O at 0.65 Å beneath it as cut"}, "method": {"name": "r²SCAN on a slab, with HSE06 for the band edges that are marked so", "program": "dft", "known_error": "In our tests on ten faces, ionisation energies were on average 0.4 eV off in HSE06 and 0.8 in r²SCAN, and up to 1.1 and 1.7 too low (MgO), and seven faces' affinities 0.3 and 0.4 eV off on average, and up to 0.9 and 1.2; the surface energy is untested."}, "notes": ["The band edges are the crystal's own, and leave out the face's states in the gap.", "The cut breaks 11.9 Cs–O (3.28 to 3.42 Å) and 3.0 Nb–O (1.94 Å) bonds per nm², for the two new faces together.", "The slab is bare and stoichiometric. A learned potential (PET-OMat) chose its cut and starting positions, from which r²SCAN relaxed it, with its middle held. A reconstruction may have been missed.", "The remaining notes are on the crystal's structure and ground state.", "In a wide-gap oxide of Ti, V, Nb, Ta, Mo or W, the gap in r²SCAN is typically 0 to 15% below the measured edge of absorption, by our tests."], "structure": {"cell": {"a": 8.737, "b": 5.26, "c": 8.863, "beta": 93.48}, "sites": [["Cs", "2a", 0, 0, 0], ["Nb", "2c", 0, 0, 0.5], ["P", "4i", 0.3569, 0, 0.6924], ["O", "4i", 0.2114, 0, 0.5811], ["O", "4i", 0.322, 0, 0.8535], ["O", "8j", 0.0482, 0.264, 0.3517]], "relaxed_in": "r²SCAN", "starting_structure": "a measured one from the Crystallography Open Database", "slab": {"atoms": 72, "thickness_A": 18.1, "surface_cell": {"a": 5.26, "b": 12.82, "gamma": 90.0}}}, "values": {"surface_energy_J_per_m2": 0.59, "ionisation_energy_eV": 7.94, "electron_affinity_eV": 4.75, "ionisation_energy_hse06_eV": 8.78, "electron_affinity_hse06_eV": 4.52, "gap_at_face_eV": 2.27, "filled_surface_states_above_valence_top_eV": 0.92, "tensile_surface_stress_averaged_over_directions_N_per_m": 1.0, "outer_atoms_move_out_from_slab_middle_A": {"O": -0.27}}, "ground_state": {"method": "r²SCAN", "program": "dft", "energy_above_hull_meV_per_atom": 0, "magnetic_order": "none"}, "run_times": {"this_property": ["The learned potential PET-OMat, first guess at the structure, which DFT may not use (12 atoms): 12 s on 4 vCPUs (AMD EPYC).", "The learned potential PET-OMat, screening and relaxations of candidate slabs, 3 runs (at most 128 atoms): from 2.1 min (1 face) to 11 min (12 faces) on 16 vCPUs (AMD EPYC), summing to 16 min.", "r²SCAN relaxation in a fixed cell, 6 runs (8 k-points, cell with vacuum): from 29 s (48 atoms, 9 steps) to 1.8 min (72 atoms, 9 steps) on 16 vCPUs (Intel Xeon), summing to 7.2 min.", "r²SCAN single point, 8 runs (cell with vacuum): from 12 s (48 atoms, 3 k-points) to 45 s (72 atoms, 12 k-points) on 16 vCPUs, summing to 4.1 min.", "r²SCAN single point, 4 runs: from 7 s (12 atoms, 64 k-points) to 49 s (48 atoms, 3 k-points, cell with vacuum) on 4 vCPUs, summing to 96 s.", "r²SCAN single point with band energies, 3 runs (72 atoms, cell with vacuum): from 85 s (8 k-points, bands at 22 k-points) to 1.9 min (8 k-points, bands at 18 k-points) on 16 vCPUs (Intel Xeon), summing to 5.1 min.", "r²SCAN single point with band energies, 2 runs (12 atoms, bands at 1 k-point): 9 s (30 k-points) and 9 s (32 k-points) on 4 vCPUs (Intel Xeon).", "HSE06 single point with band energies (12 atoms, 30 k-points, bands at 3 k-points): 15 s on 16 vCPUs (Intel Xeon).", "HSE06 single point, 3 runs (48 atoms, cell with vacuum): from 69 s (3 k-points) to 1.9 min (6 k-points) on 16 vCPUs (Intel Xeon), summing to 4.2 min.", "Together these used 10 vCPU-hours.", "These runs were for 3 cuts of its faces together."]}}